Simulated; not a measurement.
{"formula": "CdSnAs2", "space_group": "I-42d", "property": "point defect", "of": {"defect": "Sn vacancy"}, "method": {"name": "HSE06 supercell at one k-point, with the atoms relaxed from where r²SCAN+rVV10 left them after a search in PBEsol, and corrected for its size, with r²SCAN+rVV10's changes of energy in a larger supercell of 96 atoms", "program": "VASP 6.6.1, with our DFT code for the band gap and the permittivities, our DFT code for the step to the valence-band top and the gap's change on relaxing, and pydefect 0.10.1 for the correction", "known_error": "This sort of defect wasn't checked systematically, but donors' levels deeper than 0.1 eV were 0.3 eV from measured ones on average, and anion vacancies' 0.5 eV; those tests had no larger supercell, no relaxation in the hybrid and no host whose gap r²SCAN closes. Any check of this hybrid's levels against measurement, here or in the notes, used r²SCAN's step from the supercell's highest filled level to the valence-band top. None was repeated with the hybrid's own step, which is used here. That step is calculated in our DFT code, and is taken to be the same in VASP."}, "notes": ["The values leave out spin–orbit coupling."], "caution": "Some of these results are doubtful; see the notes after them.", "structure": {"cell": {"a": 6.116, "c": 11.964}, "sites": [["Cd", "4a", 0, 0, 0], ["Sn", "4b", 0, 0, 0.5], ["As", "8d", 0.2541, 0.25, 0.125]], "relaxed_in": "r²SCAN+rVV10", "starting_structure": "a calculated one from the Materials Project"}, "values": {"host_band_gap_eV": 0.29, "stable_charges": [2, 0], "further_charges_may_be_stable": true, "transition_levels": [{"charges": "+2/0", "above_valence_band_eV": 0.0, "below_conduction_band_eV": 0.29}]}, "ground_state": {"method": "r²SCAN+rVV10", "program": "our DFT code", "energy_above_hull_meV_per_atom": 0, "magnetic_order": "none"}, "notes_on_the_results": {"notes": ["Charges from +2 to −4 were calculated, in a supercell of 48 atoms whose images lie 11.4 Å apart. There, at one mean-value k-point, away from Γ, VASP relaxed 42 defect structures with PBEsol, and then, with r²SCAN+rVV10, the best at each charge that the defect held. A relaxation stops, often at its first step in the second functional, once it is predicted to gain under 4 meV more in the first or 8 meV in the second, and that gain is counted. One that runs out of steps may have up to 50 meV left. The size correction (after Kumagai and Oba) uses a static permittivity of 15.5 to 17.0 by axis, from our DFT code's perturbation theory with r²SCAN. That functional gives this crystal next to no gap, so the permittivity is a rough one, from a coarse k-mesh that avoids the points of high symmetry.", "VASP then relaxed the perfect cell and seven of the defect's structures in HSE06, on the same lattice but without dispersion forces. The perfect cell's atoms moved by up to 0.01 Å, which gained 0.01 eV, and the defect's structures were given the same moves beforehand. The valence-band top is the perfect cell's highest level, moved by HSE06's own step from its k-point to the true top. The gap of 0.29 eV is HSE06's by our DFT code on r²SCAN's structure, plus the 0.02 eV by which relaxing widened it in the crystal's own cell. The step from the perfect cell's highest filled level to the valence-band top is 0.31 eV, by two HSE06 runs in our DFT code: the relaxed perfect supercell at its one k-point, and the crystal's own cell on a k-mesh, with its atoms given that part of the supercell's moves which keeps the crystal's symmetry. Having only one k-point shifts that level, usually downwards through the exact exchange, and counting the step from it cancels that error.", "A hybrid can put a charge's structures and spins in another order than r²SCAN+rVV10 does, and tends to favour bonds between anions. So any other one that r²SCAN+rVV10 had relaxed was to be repeated too, if by r²SCAN+rVV10's differences of energy it would come within 0.5 eV of being stable in HSE06, or within 0.8 eV where it has more such bonds than r²SCAN+rVV10's choice. None came so near. These states were compared only in the first supercell.", "With r²SCAN+rVV10, VASP also relaxed the states that are stable or nearly so in a larger supercell, of 96 atoms whose images lie 14.3 Å apart, and corrected them likewise. That changed their energies by +0.12 eV at +2, +0.09 eV at +1 and +0.01 eV at 0. HSE06 wasn't run in that cell, and its energies at those charges are given the same changes.", "As the Fermi level rises through the gap, the defect's charge goes from +2 to 0. (+2/0) lies 0.00 eV above the valence-band top and 0.29 eV below the conduction-band bottom. It takes more than one electron at once, but there the charge +1 lies 0.01 eV higher, so near that a negative U isn't shown. No negative state was found to be stable in the gap.", "Counting from the valence-band top, the study from r²SCAN+rVV10's energies, in HSE06's gap of 0.27 eV on r²SCAN's structure, has no level in the gap.", "At a charge of 0, one As atom nearby moves 2.5 Å, into the empty site, and then has 3 As at 2.48 Å. At a charge of +2, one As atom nearby moves 2.4 Å, into the empty site, and then has 3 As at 2.47 Å.", "The defect's own relaxation in HSE06 gained 0.03 eV at +2, 0.03 eV at +1, 0.01 eV at 0, 0.01 eV at −1, 0.02 eV at −2, 0.03 eV at −3 and 0.02 eV at −4.", "At a charge of −2 or above, the vacancy's holes can bond the anions around it in many ways. So further starting structures brought those anions together, or moved one towards the empty site. The most promising new structures, if any, were also relaxed in r²SCAN+rVV10, and count where it finds them clearly lower. A still lower one isn't ruled out. That near the valence-band top, and at so high a charge, (+2/0) may not lie in the gap at all, given the error of the correction for the cell's size.", "At a charge of 0 and +2 it has in effect become As on Sn's site beside a vacancy of As. No barrier to that change was calculated, so a plain vacancy may persist, with other levels. Only the nearest neighbours are listed, so longer bonds may be left out.", "The remaining notes are on the crystal's structure and ground state.", "The ground state's bands, in r²SCAN+rVV10, touch or overlap only slightly, and that functional can close a real gap."]}, "run_times": {"this_property": ["Our DFT code, r²SCAN single point, 2 runs (8 atoms): 5 s (75 k-points) and 12 s (432 k-points) on 4 vCPUs (AMD EPYC).", "Our DFT code, r²SCAN single point with band energies, 2 runs (8 atoms, 200 k-points): 11 s (bands at 112 k-points) and 23 s (bands at 301 k-points) on 16 vCPUs (Intel Xeon).", "Our DFT code, r²SCAN single point with band energies, 3 runs (8 atoms): from 7 s (75 k-points, bands at 4 k-points) to 15 s (200 k-points, bands at 15 k-points) on 4 vCPUs (AMD EPYC), summing to 31 s.", "Our DFT code, HSE06 single point (8 atoms, 75 k-points): 20 s on 16 vCPUs (AMD EPYC).", "Our DFT code, HSE06 single point with band energies, 3 runs (8 atoms, 75 k-points, bands at 3 k-points): 41 to 86 s each on 16 vCPUs, summing to 3.5 min.", "Our DFT code, r²SCAN DFPT permittivity and Born charges with their ground state (8 atoms, 32 k-points): 4.8 min on 4 vCPUs (AMD EPYC).", "Our DFT code, r²SCAN DFPT Γ-point phonons with their ground state (8 atoms, 32 k-points): 13 min on 4 vCPUs (AMD EPYC).", "pydefect, finite-size charge corrections, 48 runs: 1 to 3 s each on 4 vCPUs, summing to 75 s.", "Our DFT code, HSE06 single point of the perfect supercell for the step to the valence-band top (48 atoms, 1 k-point): 30 s on 16 vCPUs (Intel Xeon).", "Our DFT code, HSE06 single point with band edges, on the relaxed atoms, for the step to the valence-band top (8 atoms, 125 k-points): 28 s on 16 vCPUs (Intel Xeon).", "Our DFT code, HSE06 single point with band edges for the step to the valence-band top (8 atoms, 125 k-points): 24 s on 16 vCPUs (Intel Xeon).", "Its runs, timed or not, include those on the perfect crystal, and the semilocal search for the defect's structures."]}}